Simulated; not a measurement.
{"series": "Rh(cod)(Cp)* (cod is 1,5-cyclooctadiene, C8H12) (Cp is cyclopentadienyl, C5H5), on the clean faces of conductors", "what_changes": "the face", "about": "These values are gathered from the members' own records, and the series may have further members that aren't given here. A pair of members is compared in the methods that have both. The methods disagree on it if two put it in opposite orders, each by more than any stated margin, and it's otherwise too close to tell if one is within that margin. Signs are counted likewise. A percentage is null where the mean size is within the margin. Agreement between methods doesn't show that they're right.", "quantities": [{"quantity": "the energy of Rh(cod)Cp(g) → Rh(cod)(Cp)*, in eV", "methods_and_checks": ["Plane-wave PAW DFT. rev-vdW-DF2 made the structures and vibrations, from starts that learned potentials proposed, and r²SCAN+rVV10, optB88-vdW and RPBE are single points on those structures. optB88-vdW is close kin to rev-vdW-DF2, so their agreement shows little, and RPBE has no dispersion, so it binds large fragments too weakly. A star marks what is adsorbed. Each fragment is alone in its cell on a clean face, where a film that grows is crowded and rough. Energies are electronic, with no zero-point energy unless they say so. Against 9 binding energies of H, O and small molecules on Ru, Rh and Ir, derived from measurements, the mean absolute error was 0.33 eV (29% of the mean size) in rev-vdW-DF2, 0.49 (43%) in r²SCAN+rVV10, 0.33 (29%) in optB88-vdW and 0.29 (25%) in RPBE. In rev-vdW-DF2, all of them were too strong. RPBE's error is mostly that of NH₃ and two alkanes, which it binds too weakly or not at all. In rev-vdW-DF2, 7 differences between them of over 0.2 eV (0.61 on average) were 25% off, and 100% had the right sign. So rev-vdW-DF2 missed our pass mark (0.2 eV and 25%, with differences under 50% off and 85% right in sign). Trends between faces are barely tested. No measured case had a halogen, a precursor or a large ligand, or was on Mo or a compound. In all 26 whole reactions that were checked against tabulated enthalpies (of metal halides, carbonyls and RuO₄), all four methods put the way from the gaseous precursor to the film too far uphill, by a mean 1.6 to 1.9 eV a molecule (47% to 57% of the mean size). Their spread doesn't show this error, and how it's shared among the steps is unknown."], "members": [{"member": "Rh(100)", "rev-vdW-DF2": -1.98, "r²SCAN+rVV10": -2.4, "optB88-vdW": -1.95, "RPBE": -0.28}, {"member": "Rh(111)", "rev-vdW-DF2": -1.54, "r²SCAN+rVV10": -1.93, "optB88-vdW": -1.51, "RPBE": 0.18}, {"member": "Rh(211)", "note": "It has a ring that lies on the slab, and holds its Rh by only one carbon, so it's well on the way to splitting.", "rev-vdW-DF2": -3.16, "r²SCAN+rVV10": -3.76, "optB88-vdW": -3.07, "RPBE": 0.18}], "agreement": {"margin": 0.05, "all methods but RPBE": {"on_each_member's_sign": {"agree": 3, "disagree": 0}, "on_each_pair's_order": {"agree": 3, "disagree": 0}}, "all methods": {"on_each_member's_sign": {"agree": 1, "disagree": 2}, "on_each_pair's_order": {"agree": 1, "disagree": 1, "too_close_to_tell": 1}}, "r²SCAN+rVV10 against rev-vdW-DF2": {"on_each_member's_sign": {"agree": 3, "disagree": 0}, "on_each_pair's_order": {"agree": 3, "disagree": 0}, "mean_difference": -0.47, "mean_absolute_difference_as_percent_of_the_mean_size": 21.1, "mean_absolute_difference_in_changes_between_members_as_percent_of_their_mean_size": 13.0}, "optB88-vdW against rev-vdW-DF2": {"on_each_member's_sign": {"agree": 3, "disagree": 0}, "on_each_pair's_order": {"agree": 3, "disagree": 0}, "mean_difference": 0.05, "mean_absolute_difference_as_percent_of_the_mean_size": 2.2, "mean_absolute_difference_in_changes_between_members_as_percent_of_their_mean_size": 3.7}, "RPBE against rev-vdW-DF2": {"on_each_member's_sign": {"agree": 1, "disagree": 2}, "on_each_pair's_order": {"agree": 1, "disagree": 1, "too_close_to_tell": 1}, "mean_difference": 2.25, "mean_absolute_difference_as_percent_of_the_mean_size": 101.2, "mean_absolute_difference_in_changes_between_members_as_percent_of_their_mean_size": 101.2}}}]}